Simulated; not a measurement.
{"formula": "Ca4IrGa12", "space_group": "Im-3m", "property": "orbital make-up of the electronic states", "method": {"name": "r²SCAN, with Löwdin's projections of the states", "program": "our DFT code", "known_error": "In our tests on 61 crystals, our DFT code and VASP agreed within 0.05 eV on a centre and 1 point on a share nine times in ten, but another choice of orbitals often changes a share by 10 to 60% of itself, and typically moves a centre by 0.1 eV, or by 0.3 for an early metal's d and 0.7 for a metal's p."}, "notes": ["Our DFT code projects the states on free atoms' orbitals, made orthogonal by Löwdin's method, and our own script averages over energy, so counts and shares are approximate.", "A shell's centre is the mean energy of the middle 80% of its filled states, over all its element's atoms, and its marks are the means around their 10% and 90% points. Its count includes its share of the bonds, so a formally empty shell has one too.", "Energies are from the Fermi level, and states are counted down to −12 eV, or −17 for Ga 4s and Ga 4p. A shell may have gaps between its marks, so its centre is a mean and needn't be a level. Weight in a distant band can pull a mark far out, and the centre too.", "Densities of states are of both spins, and are converged to about 5%, except beside narrow peaks and in dips. Those at the Fermi level are averaged over about 0.1 eV, so beside a steep edge they take in its tail.", "The rest of the states lies in shells that aren't named, such as most elements' outer s, or in no orbital, as between the atoms. Most metals' empty p shells aren't projected on, so their neighbours' counts and shares take in part of that weight.", "The empty d shell of Ca is projected on for the shares, and not for the counts.", "The d shell of Ca is wide enough to take in part of the neighbours' states, so its weight at the Fermi level can be too high.", "These states are calculated without spin–orbit coupling, which would split Ir 5d."], "values": {"filled_shells": {"Ir 5d": {"electrons_per_atom": 8.1, "centre_eV": -2.82, "lower_mark_eV": -4.8, "upper_mark_eV": -1.2}, "Ga 4s": {"electrons_per_atom": 1.3, "centre_eV": -5.87, "lower_mark_eV": -9.2, "upper_mark_eV": -1.8}, "Ga 4p": {"electrons_per_atom": 2.2, "centre_eV": -2.94, "lower_mark_eV": -7.6, "upper_mark_eV": -0.4}}, "states_at_the_fermi_level_per_eV_per_atom": 0.5, "mean_states_per_eV_per_atom_in_ranges_from_the_fermi_level": {"−1.5 to 0 eV": 0.45, "−0.3 to 0 eV": 0.52, "0 to 0.3 eV": 0.42, "0 to 1.5 eV": 0.3}, "shares_at_the_fermi_level_percent": {"Ga 4p": 59, "Ca 3d": 21, "Ir 5d": 9, "Ga 4s": 8, "the rest": 3}, "states_at_the_fermi_level_per_eV_per_atom_of_its_element": {"Ca 3d": 0.45, "Ir 5d": 0.75, "Ga 4s": 0.058, "Ga 4p": 0.41}}, "structure": {"cell": {"a": 8.665}, "sites": [["Ca", "8c", 0.25, 0.25, 0.25], ["Ir", "2a", 0, 0, 0], ["Ga", "12d", 0.25, 0, 0.5], ["Ga", "12e", 0.2905, 0, 0]], "relaxed_in": "r²SCAN", "starting_structure": "a calculated one from the Alexandria database"}, "ground_state": {"method": "r²SCAN", "program": "our DFT code", "energy_above_hull_meV_per_atom": 113, "magnetic_order": "none"}, "notes_on_the_results": {"notes": ["Within 1.5 eV of the Fermi level the density of states, per eV and atom and averaged over about 0.1 eV, is highest (0.66) at the lower end of that range. Within 1.5 eV of the Fermi level it is lowest (0.16) at +0.90 eV."]}, "run_times": {"this_property": ["Our DFT code, r²SCAN single point with density of states, 2 runs (17 atoms, 6×6×6 k-mesh, 11×11×11 k-mesh for the density of states): 21 to 32 s each on 16 vCPUs (Intel Xeon).", "Of these, the runs added for the analysis of the shells (methods run: r²SCAN) used 8.5 vCPU-minutes.", "Of these, the runs added for the analysis of the Fermi level (methods run: r²SCAN) used 5.6 vCPU-minutes.", "A calculation may also rest on runs that weren't added for it."]}}